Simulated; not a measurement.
{"material": "amorphous In₅₄Ga₁₉Al₁₄Sn₁₃ oxide", "family": "amorphous oxide semiconductors", "design": {"base": "In", "second": "Al", "second_percent": 14, "third": "Sn", "third_percent": 13, "fourth": "Ga", "fourth_percent": 19}, "nominal_atomic_percent": {"Al": 5.46, "Ga": 7.41, "In": 21.05, "O": 61.01, "Sn": 5.07}, "method": "One cell of this glass, which learned potentials quenched from the melt and DFT then relaxed. One cell's values scatter about the glass's. Springs kept the hot anions from pairing. So fast a quench leaves more disorder than a real glass has, and the composition may really crystallise or unmix. VASP then calculated the cells in r²SCAN+rVV10 at one k-point, without spin. A cell counts as relaxed if no force is over 0.15 eV/Å. A learned potential proposes how the ions follow a strain or a field, and directions in which it slides are pinned. That can leave one cell's modulus a fifth too high. The moduli are Voigt's averages, an upper bound. Neighbours are counted within 1.32 times the cation's usual distance to its three nearest anions, and their means are over the cations. The mean bond length averages each kind of bond's median. The formation energy is from the elements' crystals and molecules, whose runs had their own cutoff and k-meshes, with no correction. The electrons' responses are plain r²SCAN's. ε∞ is from our DFT code, by perturbation theory on a 3×3×3 mesh, with the cells as VASP had relaxed them. The ions' part of κ is VASP's, with Born charges from a finite field at one k-point. The spectrum is VASP's, of independent electrons on a 3×3×3 mesh, with the empty bands raised by HSE06's shift. Tauc's line is fitted where α is 30,000 to 200,000 per cm, and no gap is given where it ends well below the cells' lowest transitions. The index is at 633 nm, from our DFT code's ε∞, with that spectrum's dispersion.", "check_against_measurements": {"summary": "Against measurements on dense films and bulk glasses of oxides and oxynitrides, this method's mean error, and its root-mean-square error in a change, were: density 1% low and 5% (45 cases); Young's modulus 18% low and 21% (29 cases); index 1% high and 3% (34 cases); dielectric constant κ 3% low and 37% (76 cases); Tauc gap 13% low and 23% (31 cases, and 1 with no value). Over amorphous materials of all sorts, they were 1% high and 2% for 50 bond lengths, and 1% high and 13% for 53 coordination numbers. No formation energy or thermal conductivity was compared. Those cases had ε∞ from VASP's finite field at one k-point, so the index and κ with our DFT code's ε∞ haven't been compared with measurements.", "properties": {"density": {"bar": "met", "least_change_taken_as_resolved": "12%"}, "Young's modulus": {"bar": "missed, with an error in a change of 21% (23% among films), against a bar of 11% and 64% for predicting no change", "least_change_taken_as_resolved": "26%"}, "refractive index": {"bar": "missed, with an error in a change of 4.1% among films, against a bar of 3.5% and 19% for predicting no change", "least_change_taken_as_resolved": "7%"}, "dielectric constant κ": {"bar": "missed, with an error in a change of 37% (45% among films), against a bar of 15% and 90% for predicting no change", "least_change_taken_as_resolved": "57%"}, "mean bond length": {"bar": "missed, with an error in a change of 2.7% among films, against a bar of 2% and 22% for predicting no change", "least_change_taken_as_resolved": "4%"}, "mean coordination number": {"bar": "missed, with an error in a change of 13% (15% among films), against a bar of 10% and 69% for predicting no change", "least_change_taken_as_resolved": "17%"}}}, "atoms_in_the_cell": {"Al": 5, "Ga": 8, "In": 21, "O": 61, "Sn": 5}, "density_g_per_cm3": 6.252, "youngs_modulus_gpa": 134.452, "mean_coordination": 5.41, "mean_bond_length_angstrom": 2.063, "formation_energy_ev_per_atom": -2.009, "static_dielectric_constant": 14.134, "refractive_index": 2.075, "bulk_modulus_gpa": 123.776, "shear_modulus_gpa": 50.969, "electronic_dielectric_constant": 4.112, "hse06_gap_between_levels_at_gamma_ev": 2.341, "failures": [], "structure_from_the_learned_potential": {"cubic_cell_side_angstrom": 10.769, "positions_angstrom": {"Al": [[7.202, 6.458, 6.476], [3.411, 6.801, 10.697], [2.186, 2.799, 7.503], [6.378, 6.378, 1.574], [9.402, 8.003, 8.532]], "Ga": [[1.051, 7.912, 3.349], [0.426, 2.504, 10.451], [2.382, 1.806, 4.109], [3.682, 3.647, 9.871], [4.226, 10.343, 3.249], [3.207, 0.138, 6.33], [10.125, 2.736, 4.266], [7.5, 3.493, 5.089]], "In": [[4.722, 3.523, 2.754], [8.841, 3.729, 1.575], [8.869, 7.584, 1.064], [7.269, 4.978, 9.404], [4.194, 5.638, 7.488], [0.314, 0.059, 8.093], [10.653, 0.165, 2.334], [3.101, 1.305, 0.981], [9.404, 9.68, 5.462], [0.928, 5.461, 9.689], [1.34, 7.91, 6.586], [5.645, 9.125, 0.601], [3.313, 10.192, 9.162], [8.719, 0.144, 10.386], [6.582, 10.223, 7.854], [4.334, 6.604, 4.319], [10.031, 5.141, 6.84], [2.007, 5.016, 5.182], [6.224, 2.085, 10.497], [1.502, 4.753, 2.029], [9.273, 6.107, 3.857]], "O": [[3.788, 1.563, 2.911], [6.114, 10.643, 3.577], [1.707, 3.299, 9.292], [10.061, 1.552, 9.317], [7.376, 6.568, 10.742], [5.298, 5.517, 2.762], [5.478, 3.995, 10.054], [4.01, 10.179, 1.389], [0.571, 8.876, 4.845], [8.297, 9.298, 9.059], [1.268, 10.356, 9.905], [1.109, 3.87, 6.656], [8.483, 7.944, 4.543], [3.019, 2.186, 5.809], [7.389, 1.161, 8.886], [4.919, 7.115, 0.684], [7.976, 3.357, 10.544], [0.587, 6.398, 7.951], [8.936, 10.618, 3.566], [2.976, 6.727, 6.156], [2.066, 1.045, 7.72], [4.923, 0.678, 6.908], [2.903, 10.668, 4.536], [7.321, 9.723, 6.024], [0.135, 6.122, 5.234], [2.276, 6.473, 3.465], [4.114, 1.519, 9.98], [9.051, 4.153, 8.36], [7.924, 5.277, 5.339], [1.826, 6.362, 0.668], [5.974, 7.278, 5.531], [6.933, 0.062, 0.747], [10.453, 8.951, 7.428], [6.208, 5.764, 7.77], [6.271, 2.431, 1.806], [2.74, 8.298, 10.09], [0.571, 1.425, 3.979], [6.928, 2.897, 6.815], [3.853, 3.439, 7.882], [1.072, 1.531, 1.106], [1.373, 9.295, 2.102], [9.135, 1.476, 1.379], [3.214, 3.62, 0.976], [9.562, 0.675, 6.803], [4.695, 8.564, 3.693], [8.008, 5.58, 2.219], [3.279, 5.591, 9.394], [2.73, 9.391, 7.278], [4.281, 4.673, 5.585], [10.281, 7.451, 10.083], [9.372, 3.191, 5.874], [9.844, 9.544, 0.812], [2.457, 3.704, 3.597], [5.839, 2.837, 4.482], [10.414, 4.211, 3.137], [0.018, 4.19, 0.411], [10.444, 7.085, 2.371], [8.342, 2.659, 3.585], [5.277, 9.558, 9.321], [6.961, 8.096, 2.106], [8.601, 6.853, 7.488]], "Sn": [[6.665, 8.767, 4.275], [4.955, 2.68, 6.278], [8.697, 2.276, 7.719], [0.957, 8.673, 0.216], [7.477, 0.988, 2.611]]}}, "structure_relaxed_by_dft": {"cubic_cell_side_angstrom": 10.747, "positions_angstrom": {"Al": [[7.192, 6.454, 6.462], [3.401, 6.791, 10.668], [2.169, 2.792, 7.496], [6.364, 6.355, 1.566], [9.371, 7.993, 8.52]], "Ga": [[1.064, 7.898, 3.341], [0.411, 2.494, 10.444], [2.368, 1.784, 4.103], [3.666, 3.657, 9.849], [4.207, 10.314, 3.223], [3.203, 0.135, 6.321], [10.11, 2.734, 4.268], [7.483, 3.485, 5.09]], "In": [[4.699, 3.512, 2.782], [8.827, 3.731, 1.561], [8.852, 7.563, 1.053], [7.264, 4.962, 9.376], [4.19, 5.652, 7.471], [0.319, 0.052, 8.081], [10.624, 0.15, 2.336], [3.085, 1.305, 0.972], [9.387, 9.676, 5.451], [0.905, 5.453, 9.672], [1.334, 7.887, 6.564], [5.637, 9.095, 0.59], [3.312, 10.189, 9.157], [8.694, 0.148, 10.372], [6.568, 10.184, 7.837], [4.337, 6.593, 4.309], [10.017, 5.129, 6.822], [2.008, 4.996, 5.173], [6.201, 2.079, 10.478], [1.498, 4.757, 2.028], [9.263, 6.103, 3.845]], "O": [[3.781, 1.545, 2.901], [6.094, 10.628, 3.567], [1.685, 3.297, 9.272], [10.038, 1.545, 9.293], [7.361, 6.557, 10.705], [5.307, 5.495, 2.768], [5.471, 3.993, 10.022], [3.997, 10.155, 1.35], [0.569, 8.873, 4.831], [8.269, 9.277, 9.051], [1.259, 10.345, 9.907], [1.083, 3.826, 6.612], [8.482, 7.938, 4.519], [3.017, 2.166, 5.805], [7.365, 1.151, 8.863], [4.904, 7.087, 0.69], [7.96, 3.331, 10.512], [0.633, 6.354, 7.91], [8.903, 10.599, 3.556], [2.984, 6.724, 6.124], [2.069, 1.041, 7.735], [4.923, 0.67, 6.911], [2.885, 10.618, 4.526], [7.303, 9.723, 5.998], [0.148, 6.122, 5.222], [2.284, 6.449, 3.442], [4.099, 1.513, 9.945], [9.066, 4.15, 8.363], [7.907, 5.277, 5.323], [1.812, 6.368, 0.662], [5.969, 7.284, 5.522], [6.908, 0.064, 0.751], [10.431, 8.926, 7.42], [6.198, 5.776, 7.761], [6.243, 2.443, 1.805], [2.742, 8.29, 10.062], [0.555, 1.396, 3.992], [6.903, 2.939, 6.852], [3.827, 3.447, 7.864], [1.063, 1.535, 1.133], [1.393, 9.29, 2.1], [9.124, 1.474, 1.371], [3.186, 3.622, 0.973], [9.545, 0.679, 6.785], [4.689, 8.536, 3.654], [7.997, 5.574, 2.208], [3.265, 5.586, 9.368], [2.712, 9.364, 7.28], [4.293, 4.655, 5.566], [10.267, 7.425, 10.042], [9.333, 3.182, 5.875], [9.821, 9.512, 0.812], [2.452, 3.683, 3.591], [5.834, 2.784, 4.488], [10.407, 4.216, 3.147], [0.003, 4.189, 0.422], [10.44, 7.065, 2.349], [8.329, 2.667, 3.566], [5.265, 9.501, 9.29], [6.954, 8.078, 2.097], [8.595, 6.835, 7.469]], "Sn": [[6.662, 8.76, 4.247], [4.948, 2.673, 6.288], [8.678, 2.273, 7.722], [0.965, 8.647, 0.223], [7.449, 1.002, 2.606]]}}, "run_times": ["r²SCAN response to a field in our DFT code, 4 runs (100 atoms): 25 to 34 s each on one H100."]}